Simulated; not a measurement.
{"formula": "GaBO3", "space_group": "R-3c", "property": "relaxed structure and ground state", "method": {"name": "optB88-vdW", "program": "VASP 6.6.1", "in_general": "The crystal is relaxed with density functional theory in VASP, a plane-wave PAW code, using optB88-vdW, a nonlocal van der Waals functional, with spin. DFT starts from a learned potential's guess (PET-MAD or PET-OMat) where that lies near the starting structure, and from the starting structure too where the guess goes far. A few collinear magnetic orders are tried wherever a moment survives, and the relaxation keeps the starting symmetry unless such an order lowers it. All this is at 0 K, for perfectly ordered crystals, without zero-point energy, spin–orbit coupling or a Hubbard U. VASP gives the energies, forces and stresses, and our own optimiser moves the atoms and the cell, with the stress corrected for the finite cutoff."}, "structure": {"cell": {"a": 4.619, "c": 14.313}, "sites": [["Ga", "6b", 0, 0, 0], ["B", "6a", 0, 0, 0.25], ["O", "18e", 0.2995, 0, 0.25]], "relaxed_in": "optB88-vdW", "starting_structure": "a measured one from the Crystallography Open Database", "before_relaxation": {"space_group": "R-3c", "cell": {"a": 4.566, "c": 14.176}, "sites": [["Ga", "6b", 0, 0, 0], ["B", "6a", 0, 0, 0.25], ["O", "18e", 0.302, 0, 0.25]]}}, "values": {"volume_Å3_per_atom": 8.82, "density_g_per_cm3": 4.84, "formation_energy_eV_per_atom": -2.321, "band_gap_eV": 3.97, "least_direct_gap_eV": 3.97, "magnetic_order": "none"}, "measured": ["Measured at 100 K: a = 4.566 Å and c = 14.176 Å (Wang et al., Crystals, 2015; COD 1520321). The relaxed volume is 3.3% larger. In the measured cell, the relaxed fractional coordinates put every atom within 0.02 Å of its measured place."], "notes_on_the_results": {"notes": ["Relaxed GaBO₃: space group R-3c, 10 atoms in the primitive cell, 8.82 Å³ per atom, 4.84 g/cm³", "Neighbours: Ga has 6 O at 2.01 Å [GaO₆ octahedron]. B has 3 O at 1.38 Å. O has 1 B at 1.38 Å and 2 Ga at 2.01 Å. The shortest Ga–Ga distance is 3.58 Å.", "Formation energy: −2.321 eV per atom, from α-Ga (space group Cmce), α-rhombohedral B (space group R-3m) and O₂ molecules.", "Magnetism: no moments survive from a start with parallel spins.", "Band gap (optB88-vdW): 3.97 eV, direct, at Γ."]}, "run_times": {"this_calculation": ["VASP, optB88-vdW single point, 2 runs (10 atoms): 36 s (4×4×4 k-mesh, spin-polarised, light settings) and 40 s (245 k-points) on 16 vCPUs (Intel Xeon).", "The learned potential PET-OMat, finite-difference Hessian to precondition DFT's relaxation (10 atoms): 9 s on 4 vCPUs (Intel Xeon).", "VASP, optB88-vdW relaxation (10 atoms, 4×4×4 k-mesh, 3 steps): 67 s on 16 vCPUs (Intel Xeon).", "VASP, optB88-vdW single point with band energies (10 atoms, 100 k-points, bands at 104 k-points): 55 s on 16 vCPUs (AMD EPYC).", "Together these used 53 vCPU-minutes."]}}